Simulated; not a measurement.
{"material": "amorphous SiO₂/largely crystalline HfO₂ with an oxide layer of 75% Be and 25% Ce", "family": "dipole layers between amorphous silica and largely crystalline hafnia", "design": {"dopant": "Be", "codopant": "Ce", "share": 25}, "added_cations_1e14_per_cm2": {"Be": 5.44, "Ce": 1.81}, "method": "Learned potentials made this structure. NEP89 quenched the two films, and PET-MAD relaxed them, and then, with every mass set to 25 u, melted the middle of the stack at 5000 K, held it at 3200 K for 4.5 ps, cooled it to 1400 K in 9 ps and then to 100 K, and relaxed it. r²SCAN at 500 eV (PAW, Γ point, dipole correction) then relaxed it for up to 12 steps, towards 0.12 eV/Å. Atoms tagged 0 stayed where the potentials put them, and those tagged 2 moved as one body. The undoped stacks' and crystalline oxides' values were calculated beforehand in the DFT code, with the same PAW files. A threshold shift is the vacuum step of a blank, which is the same stack with a layer of HfO₂, less this stack's.", "check_against_measurements": "This method missed its check: for six elements, differences between mean shifts were 0.32 V off, where 0.25 was allowed and predicting no change gives 0.44. That supports a large change's direction, and not its size. The other quantities are unchecked. No measured shift was compared for Be. No measured shift was compared for Ce.", "limits": "There is no silicon channel, gate metal or fixed charge, and the layer was put at the interface by hand. The potentials have no explicit long-range electrostatics. PET-MAD's energies favour large dipoles more than r²SCAN's do, so it probably exaggerates differences between layers. The slab's free faces can set its gap. The melt's height is fixed by an assumed volume for each oxide, which the added thickness mostly repeats.", "note": "This is one small glass. Its step scatters from glass to glass by 0.6 to 1.2 V, depending on the layer, so only the mean of many is a prediction. A state's shares are as the DFT code divides it among the atoms, and another division would give other shares.", "zero_of_the_shifts": "The blank only adds HfO₂ to HfO₂, which should shift nothing, yet its vacuum step lies 0.26 ± 0.05 V from that of the stack with no layer, for an unknown cause. So the zero of these shifts is unsure by about that much, and those from the blank were mostly more negative than the measured ones. This layer's mean shift is negative from the blank and positive from the stack with no layer, so the calculation doesn't show which way it moves a threshold.", "threshold_shift_of_all_cells_V": {"mean": -0.1, "standard_error": 0.067, "cells": 124, "mean_from_the_stack_with_no_layer": 0.153}, "r2SCAN": {"vacuum_step_hafnia_less_silica_eV": -2.061, "slab_gap_eV": 0.624, "highest_filled_state_shares": {"O": 0.94, "Si": 0.03, "Hf": 0.0, "Ce": 0.03, "Be": 0.0}, "lowest_empty_state_shares": {"O": 0.04, "Si": 0.0, "Hf": 0.0, "Ce": 0.96, "Be": 0.0}, "threshold_shift_V": 1.293, "largest_force_left_eV_per_angstrom": 0.163, "dopants": {"Be": {"effective_coordination_number": 3.03, "oxygen_bond_angstrom": 1.552, "share_of_its_oxygens_on_Si": 0.67, "share_of_its_oxygens_on_Hf": 0.33}, "Ce": {"effective_coordination_number": 4.78, "oxygen_bond_angstrom": 2.216, "share_of_its_oxygens_on_Si": 0.73, "share_of_its_oxygens_on_Hf": 0.27}}, "Si_O_Si_bridges": 39, "oxygens_on_one_Si": 18, "O_O_bonds": 0}, "structure_from_the_learned_potentials": {"cell_angstrom": [10.5, 10.5, 28.0], "elements": "O Si Si O O Si Si O O Si O O O O O O Si Si O O O O O Si O O O O O Si O O Si Si Si O O O O O Si O Si O O Si O Si O O O O O O Si Si Si O Si O Si O O O O O Si Si Si O O O O O Hf O O O O O Hf O Hf O Hf O O O O Hf O O O O O Hf O Hf Hf O Hf O O Hf Hf O O O O Hf O O Hf O O Hf Hf O Hf Hf O Hf Hf O O O Hf O O O O Hf O Hf O O Hf Hf O O O O O O Ce Be O O O O Be Be O O O Be O Ce O Be O Be", "tags": "100010010110110111110011000011111010011100101100100110011100101100100111222212212121221211222221122221211212112212211212111111212112211222111111111111111111111111", "positions_angstrom": [[2.394, 1.984, 14.54], [0.858, 0.258, 6.551], [0.683, 7.931, 6.203], [0.767, 7.976, 7.833], [8.879, 4.854, 13.174], [5.648, 7.048, 6.458], [1.409, 3.101, 6.616], [8.063, 8.476, 14.115], [6.904, 7.275, 5.405], [3.811, 2.745, 14.758], [0.209, 1.886, 12.801], [8.52, 2.298, 8.078], [2.426, 0.547, 12.064], [6.817, 9.957, 12.014], [2.857, 6.079, 7.923], [4.598, 1.439, 15.459], [5.181, 6.165, 11.586], [6.102, 3.575, 13.1], [10.168, 6.138, 10.791], [1.582, 2.857, 10.904], [10.346, 3.455, 6.358], [1.143, 9.414, 5.669], [3.858, 6.279, 12.524], [2.999, 10.47, 10.682], [4.306, 6.373, 5.802], [8.108, 4.556, 6.857], [7.948, 8.412, 7.49], [8.141, 2.042, 5.605], [9.204, 10.277, 12.562], [7.796, 2.67, 9.49], [1.416, 5.518, 13.026], [2.243, 6.1, 10.514], [8.154, 9.045, 12.598], [8.178, 8.204, 5.869], [5.84, 9.083, 10.977], [1.36, 10.481, 8.074], [1.685, 6.778, 5.675], [3.208, 1.25, 9.662], [6.456, 9.18, 9.501], [4.414, 9.766, 10.984], [8.206, 0.493, 6.159], [6.148, 6.028, 7.606], [2.313, 6.554, 12.083], [6.993, 0.261, 7.254], [2.067, 9.289, 10.044], [10.133, 0.614, 13.599], [1.627, 2.932, 8.203], [8.802, 3.104, 6.682], [10.013, 8.672, 9.708], [5.395, 8.51, 7.187], [6.852, 3.969, 9.108], [8.973, 3.224, 10.453], [4.754, 6.088, 10.013], [9.749, 0.4, 6.673], [2.838, 5.842, 6.329], [2.484, 2.705, 9.563], [9.208, 7.256, 10.155], [8.412, 7.924, 11.462], [6.639, 9.308, 7.922], [1.596, 1.596, 5.983], [1.071, 6.032, 14.586], [2.412, 4.269, 6.043], [5.869, 7.63, 11.677], [7.049, 1.421, 10.131], [9.667, 7.594, 5.68], [8.064, 9.692, 5.164], [3.332, 5.562, 9.414], [0.899, 9.18, 8.924], [7.376, 5.182, 8.174], [8.269, 6.308, 9.108], [2.405, 6.55, 15.262], [3.514, 3.954, 9.484], [4.554, 6.597, 21.024], [4.224, 8.347, 22.835], [3.076, 10.097, 22.41], [7.033, 4.847, 22.789], [8.515, 1.257, 18.54], [9.477, 8.35, 22.833], [7.076, 10.1, 20.83], [0.962, 1.29, 19.19], [0.412, 1.347, 21.303], [7.169, 7.701, 17.04], [5.668, 4.846, 21.311], [8.467, 5.77, 15.716], [3.078, 3.097, 22.407], [1.781, 4.852, 22.786], [9.016, 9.666, 16.991], [7.082, 6.591, 20.828], [6.078, 3.145, 17.078], [7.683, 9.785, 18.592], [4.552, 3.097, 21.016], [4.55, 10.1, 21.025], [9.803, 6.601, 21.02], [1.779, 1.347, 22.776], [9.476, 4.852, 22.836], [1.835, 9.962, 18.651], [3.615, 10.356, 17.694], [8.332, 6.598, 22.413], [5.667, 1.349, 21.314], [9.474, 1.343, 22.831], [8.33, 3.098, 22.418], [5.829, 8.223, 19.186], [1.826, 3.101, 20.823], [1.748, 3.194, 18.72], [4.472, 4.681, 17.47], [7.082, 3.098, 20.831], [3.578, 2.682, 18.12], [9.802, 3.101, 21.027], [8.467, 3.059, 16.662], [9.835, 1.158, 16.885], [9.796, 10.097, 21.014], [7.035, 8.347, 22.781], [9.828, 4.71, 16.964], [1.826, 10.094, 20.822], [1.831, 6.597, 20.823], [7.411, 3.049, 18.698], [7.363, 6.651, 18.783], [4.221, 1.352, 22.835], [4.816, 8.512, 17.434], [3.078, 6.596, 22.411], [2.775, 5.12, 18.341], [4.964, 1.328, 17.485], [1.426, 6.696, 18.613], [2.926, 8.057, 18.235], [0.478, 4.828, 19.13], [8.505, 8.147, 19.286], [0.417, 4.851, 21.308], [0.741, 9.935, 14.022], [1.783, 8.349, 22.78], [9.444, 1.096, 14.968], [0.629, 8.471, 19.223], [8.33, 10.097, 22.412], [7.032, 1.352, 22.79], [8.851, 7.825, 15.866], [10.395, 6.718, 17.247], [4.223, 4.843, 22.83], [0.416, 8.351, 21.305], [5.664, 8.348, 21.311], [8.374, 4.88, 18.551], [5.974, 1.557, 19.208], [5.844, 4.891, 19.073], [4.547, 3.176, 13.387], [6.833, 4.013, 14.56], [4.679, 6.552, 16.695], [10.166, 4.226, 11.789], [8.093, 5.016, 14.425], [0.073, 7.378, 14.475], [0.442, 4.771, 15.313], [0.442, 2.928, 17.234], [6.86, 2.286, 12.589], [3.716, 7.126, 15.543], [0.782, 8.437, 13.533], [6.074, 4.931, 12.158], [3.99, 8.686, 15.491], [1.106, 0.045, 16.832], [1.519, 1.762, 12.018], [3.812, 4.005, 15.729], [2.688, 10.442, 15.098], [6.138, 10.145, 17.29], [6.961, 1.164, 11.603], [1.82, 8.003, 12.536], [7.133, 3.321, 15.919]]}, "structure_after_r2SCAN": {"cell_angstrom": [10.5, 10.5, 28.0], "elements": "O Si Si O O Si Si O O Si O O O O O O Si Si O O O O O Si O O O O O Si O O Si Si Si O O O O O Si O Si O O Si O Si O O O O O O Si Si Si O Si O Si O O O O O Si Si Si O O O O O Hf O O O O O Hf O Hf O Hf O O O O Hf O O O O O Hf O Hf Hf O Hf O O Hf Hf O O O O Hf O O Hf O O Hf Hf O Hf Hf O Hf Hf O O O Hf O O O O Hf O Hf O O Hf Hf O O O O O O Ce Be O O O O Be Be O O O Be O Ce O Be O Be", "tags": "100010010110110111110011000011111010011100101100100110011100101100100111222212212121221211222221122221211212112212211212111111212112211222111111111111111111111111", "positions_angstrom": [[2.305, 2.333, 13.809], [0.858, 0.258, 6.551], [0.683, 7.931, 6.203], [0.767, 7.976, 7.833], [8.829, 5.12, 13.012], [5.648, 7.048, 6.458], [1.409, 3.101, 6.616], [8.063, 8.651, 13.962], [6.904, 7.275, 5.405], [3.725, 2.926, 14.291], [0.122, 1.975, 12.642], [8.52, 2.298, 8.078], [2.405, 0.585, 12.107], [6.695, 10.026, 11.979], [2.857, 6.079, 7.923], [4.264, 1.54, 15.085], [5.222, 6.22, 11.494], [6.219, 3.651, 12.868], [10.22, 6.255, 10.746], [1.678, 2.996, 10.979], [10.346, 3.455, 6.358], [1.143, 9.414, 5.669], [3.928, 6.29, 12.485], [2.93, 10.516, 10.686], [4.306, 6.373, 5.802], [8.108, 4.556, 6.857], [7.948, 8.412, 7.49], [8.141, 2.042, 5.605], [8.993, 10.495, 12.288], [7.813, 2.685, 9.48], [1.477, 5.608, 12.967], [2.291, 6.189, 10.487], [8.077, 9.155, 12.44], [8.178, 8.204, 5.869], [5.759, 9.14, 10.943], [1.36, 10.481, 8.074], [1.685, 6.778, 5.675], [3.158, 1.293, 9.699], [6.397, 9.23, 9.49], [4.322, 9.782, 11.003], [8.206, 0.493, 6.159], [6.148, 6.028, 7.606], [2.392, 6.622, 12.048], [6.993, 0.261, 7.254], [2.005, 9.322, 10.094], [9.955, 0.732, 13.36], [1.627, 2.932, 8.203], [8.802, 3.104, 6.682], [9.979, 8.739, 9.66], [5.395, 8.51, 7.187], [6.852, 3.969, 9.108], [8.999, 3.264, 10.41], [4.772, 6.173, 9.937], [9.749, 0.4, 6.673], [2.838, 5.842, 6.329], [2.474, 2.775, 9.588], [9.202, 7.303, 10.094], [8.37, 8.007, 11.361], [6.639, 9.308, 7.922], [1.596, 1.596, 5.983], [0.968, 6.119, 14.462], [2.412, 4.269, 6.043], [5.855, 7.697, 11.643], [7.071, 1.432, 10.112], [9.667, 7.594, 5.68], [8.064, 9.692, 5.164], [3.354, 5.598, 9.391], [0.899, 9.18, 8.924], [7.376, 5.182, 8.174], [8.268, 6.314, 9.095], [2.182, 6.621, 15.368], [3.54, 3.994, 9.467], [4.424, 6.72, 20.626], [4.094, 8.47, 22.437], [2.946, 10.22, 22.011], [6.903, 4.97, 22.391], [8.411, 1.358, 18.227], [9.348, 8.473, 22.434], [6.946, 10.223, 20.432], [0.803, 1.383, 18.754], [0.282, 1.47, 20.905], [7.076, 7.967, 16.757], [5.539, 4.969, 20.913], [8.298, 5.924, 15.587], [2.949, 3.22, 22.009], [1.651, 4.975, 22.387], [9.072, 9.765, 16.771], [6.952, 6.714, 20.43], [5.984, 3.245, 16.702], [7.586, 9.858, 18.221], [4.422, 3.22, 20.618], [4.42, 10.223, 20.627], [9.673, 6.724, 20.622], [1.65, 1.47, 22.377], [9.347, 4.975, 22.438], [1.771, 10.071, 18.249], [3.648, 10.466, 17.614], [8.202, 6.72, 22.014], [5.537, 1.472, 20.916], [9.345, 1.466, 22.433], [8.2, 3.221, 22.02], [5.709, 8.37, 18.81], [1.696, 3.224, 20.425], [1.687, 3.32, 18.343], [4.379, 4.816, 17.06], [6.952, 3.221, 20.433], [3.48, 2.831, 17.679], [9.672, 3.224, 20.629], [8.404, 3.176, 16.401], [9.819, 1.279, 16.646], [9.666, 10.22, 20.616], [6.906, 8.47, 22.383], [9.727, 4.817, 16.768], [1.696, 10.217, 20.424], [1.701, 6.72, 20.425], [7.303, 3.12, 18.351], [7.236, 6.741, 18.408], [4.091, 1.475, 22.437], [4.784, 8.691, 17.059], [2.949, 6.719, 22.012], [2.72, 5.219, 18.014], [4.85, 1.449, 17.096], [1.4, 6.837, 18.19], [2.851, 8.187, 17.815], [0.385, 4.95, 18.709], [8.384, 8.232, 18.956], [0.287, 4.974, 20.91], [0.517, 9.982, 13.723], [1.653, 8.472, 22.382], [9.304, 1.167, 14.76], [0.566, 8.582, 18.829], [8.2, 10.22, 22.013], [6.903, 1.474, 22.392], [8.85, 7.957, 15.67], [10.272, 6.858, 16.942], [4.093, 4.966, 22.432], [0.286, 8.474, 20.906], [5.535, 8.471, 20.913], [8.255, 4.969, 18.313], [5.833, 1.689, 18.826], [5.709, 5.048, 18.669], [4.66, 3.209, 13.016], [6.799, 4.186, 14.338], [4.624, 6.716, 16.329], [10.164, 4.314, 11.736], [8.008, 5.235, 14.237], [-0.012, 7.449, 14.242], [0.245, 4.849, 15.059], [0.391, 3.054, 16.876], [7.055, 2.349, 12.533], [3.512, 7.269, 15.338], [0.686, 8.478, 13.31], [6.177, 5.0, 11.936], [3.738, 8.844, 15.152], [1.184, 0.226, 16.37], [1.662, 2.027, 12.273], [3.744, 4.167, 15.28], [2.576, 10.551, 14.458], [6.084, 10.329, 16.837], [7.092, 1.175, 11.579], [1.94, 8.086, 12.557], [7.097, 3.441, 15.636]]}, "run_times": ["melt and quench of 2 cells with the learned potential PET-MAD, 64 runs (162 atoms): 1,854 to 4,591 s each on 4 vCPUs (AMD EPYC, Intel Xeon).", "r²SCAN relaxation, 128 runs (162 atoms): 320 to 6,192 s each on 16 vCPUs (AMD EPYC, Intel Xeon).", "HSE06 single point, 4 runs (162 atoms): 455 to 1,738 s each on 16 vCPUs (AMD EPYC, Intel Xeon)."]}